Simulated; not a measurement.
{"formula": "C4H9Cl3Sn", "space_group": "P2_1/m", "property": "band gap", "method": {"name": "HSE06, without phonons or spin–orbit coupling, but for the values that name the coupling", "program": "dft", "known_error": "In our tests on crystals of molecules or rare-gas atoms, HSE06's gap was 2 to 4.6 eV narrower than our G₀W₀'s and 3.8 narrower than one measured band gap, though 0.3 above one edge of absorption."}, "notes": ["The change that spin–orbit coupling makes to the gap is from HSE06 made self-consistent with it.", "If this is a halide perovskite, its gap with the coupling is far too narrow: in our tests by 0.5 eV with germanium, and in static cubic cells by 1.1 to 2.1 with tin and 1.5 with lead.", "Coordinates of k are in the reciprocal axes of the conventional cell."], "values": {"band_gap_eV": 4.5, "gap_type": "direct", "valence_top_at": "zone-boundary point k = (0, 0, 0.5)", "conduction_bottom_at": "zone-boundary point k = (0, 0, 0.5)", "least_direct_gap_eV": 4.5, "band_gap_with_spin_orbit_eV": 4.51, "least_direct_gap_with_spin_orbit_eV": 4.51}, "structure": {"cell": {"a": 6.172, "b": 9.932, "c": 7.676, "beta": 112.59}, "sites": [["Sn", "2e", 0.0711, 0.25, 0.0025], ["C", "2e", 0.0451, 0.25, 0.7062], ["C", "2e", 0.7859, 0.25, 0.5802], ["C", "4f", 0.171, 0.1235, 0.6845], ["H", "2e", 0.772, 0.25, 0.4335], ["H", "4f", 0.0873, 0.0314, 0.7048], ["H", "4f", 0.1659, 0.1229, 0.54], ["H", "4f", 0.305, 0.6605, 0.4006], ["H", "4f", 0.3548, 0.1221, 0.7806], ["Cl", "2e", 0.7325, 0.25, 0.0727], ["Cl", "4f", 0.2821, 0.0679, 0.1893]], "relaxed_in": "r²SCAN+rVV10", "starting_structure": "a measured one from the Crystallography Open Database"}, "ground_state": {"method": "r²SCAN+rVV10", "program": "dft", "energy_above_hull_meV_per_atom": 38, "band_gap_eV": 3.73, "band_gap_with_spin_orbit_eV": 3.74, "magnetic_order": "none"}, "notes_on_the_results": {"notes": ["The valence bands are as high at a point near k = (0.17, 0, −0.5), to within 0.01 eV.", "The conduction bands are as low at a point near k = (0.08, 0, −0.43), to within 0.01 eV.", "The remaining notes are on the crystal's structure and ground state.", "Its volume ends 5% smaller than in the measured structure from which it began. The calculation leaves out thermal and zero-point expansion."]}, "run_times": {"this_property": ["HSE06 single point with band energies, 2 runs (34 atoms, 12 k-points): 18 s (bands at 2 k-points) and 25 s (bands at 8 k-points) on 16 vCPUs (Intel Xeon).", "HSE06+SOC single point with band energies (34 atoms, 12 k-points, bands at 2 k-points): 74 s on 32 vCPUs (Intel Xeon).", "Together these used 51 vCPU-minutes."]}}